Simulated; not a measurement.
{"material": "Pnma Cr₃C₂(001) on P6₃/mcm Hf₅Ge₃(10-10)", "family": "joints between two conductors", "design": {"substrate": "Hf5Ge3", "film": "Cr3C2", "fit": 1}, "method": "One abrupt interface between two stoichiometric slabs in vacuum, at 0 K, with the film strained to the substrate. Each crystal was relaxed beforehand in r²SCAN+rVV10 in VASP. The learned potential PET-MAD ranked its faces and endings, and with D3 chose the arrangement, and but for a ferromagnet set the film's thinning and inner displacements and each slab's far face, which DFT holds as they are. r²SCAN+rVV10 in our DFT code (PAW, 480 eV, dipole correction) relaxed up to 6 Å on each side of the interface, and the same atoms of each slab alone, for up to three pairs of endings. The values are those of the pair with the highest work of separation less what its two cuts cost in the potential.", "check_against_measurements": {"summary": "The works were compared with published values for 30 pairs. The 6 pairs of solid elements, whose values rest on estimated surface energies, were 0.27 J/m² off (root mean square), but the 24 of a metal on a carbide, nitride or boride, mostly measured as liquid drops and then raised by 28% (the median by which the solid metals' calculated surface energies exceed their liquids' measured surface tensions), were 1.3 J/m² too high on average, and their differences hardly beat predicting none (1.15 against 1.26 J/m²). The work functions of 41 faces, nearly all of elements, were 0.31 eV off, and 0.11 eV too low on average. Works between other compounds, and the distance, are unchecked. About a fifth of the library was added after this comparison: most of its magnets, ordered alloys and semimetals, every crystal of over 24 atoms, and those with Pr, Nd or a noble gas.", "properties": {"work of separation": {"bar": "missed, with an error in a change of 1.18 J/m², against a bar of 0.45 and 1.44 for predicting no change", "least_change_taken_as_resolved": "1.45 J/m²"}, "contact potential": {"bar": "missed, with an error in a change of 0.41 eV, against a bar of 0.30 and 0.82 for predicting no change", "least_change_taken_as_resolved": "0.45 eV"}}}, "known_limit": "Where a line on other endings gives only their values, their warnings weren't printed. Such an ending may have a field, charge in its bands, next to no gap or rearranged atoms, as about half of those in a test of junctions did.", "warnings": ["Nothing tests whether the two crystals would react, or whether this interface could be grown. Other faces, endings or oxygen contents can give very different values."], "substrate": {"formula": "Hf5Ge3", "space_group": "P6_3/mcm", "lattice_lengths_A": [7.929, 7.929, 5.502], "face": "(10-10)", "cells_in_the_ending": 1, "outer_planes_before_relaxing": "Hf₂, Hf₂ at 0.6 Å, Ge₂ at 0.9 Å, Ge₂ at 2.5 Å", "bare_work_function_eV": 3.79}, "film": {"formula": "Cr3C2", "space_group": "Pnma", "lattice_lengths_A": [5.432, 2.79, 11.383], "face": "(001)", "cells_in_the_ending": 1, "outer_planes_before_relaxing": "Cr, CrC at 0.4 Å, CrC at 1.8 Å, Cr at 2.2 Å", "bare_work_function_eV": 4.85}, "fit": "6 cells of Cr₃C₂(001) on 2 of Hf₅Ge₃(10-10), with [010] along [0001], in 87.2 Å² and 184 atoms; the film is strained by −1.4% and −2.7% in the plane and +2.1% along its normal", "values": {"work_of_separation_J_per_m2": 4.36, "shortest_distance_across_A": 2.34, "contact_potential_eV": 1.07}, "standard_errors": {"work_of_separation_J_per_m2": 0.1, "contact_potential_eV": 0.34}, "definitions": {"work_of_separation_J_per_m2": "The energy to part the interface into two relaxed slabs, with the film still strained.", "shortest_distance_across_A": "The shortest distance between an atom of the substrate and one of the film.", "contact_potential_eV": "The film's work function less the substrate's, on the bare faces that join.", "standard_errors": "Rough allowances for tied endings, a field in a slab or charge in r²SCAN's bands. They aren't statistical, and leave out the method's own error."}, "search": ["the learned potential PET-MAD, with D3's dispersion, relaxed 48 placings of 6 pairs of endings, and has a work of separation of 4.53 J/m² for this one", "Hf₅Ge₃ ends, before relaxing and in one cell of its face, in Hf₂, Hf₂ at 0.6 Å, Ge₂ at 0.9 Å, Ge₂ at 2.5 Å", "Cr₃C₂ ends, before relaxing and in one cell of its face, in Cr, CrC at 0.4 Å, CrC at 1.8 Å, Cr at 2.2 Å"], "other_endings": ["in the same DFT with Hf₅Ge₃ ending in Ge₂, Hf₂ at 0.4 Å, Hf₂ at 0.9 Å, Hf₂Ge₂ at 2.7 Å, which ranks 0.09 J/m² behind: contact potential +0.38 eV and work of separation 4.17 J/m²", "in the same DFT with Cr₃C₂ ending in CrC, CrC at 0.9 Å, Cr at 2.3 Å, CrC at 2.7 Å, which ranks 0.56 J/m² behind: contact potential +0.65 eV and work of separation 3.82 J/m²", "another pair of endings ties with the first, in this ranking or in the potential's alone, so its values could have come first"], "bonding": "shortest distance across 2.34 Å (C–Hf, the film's atom first); contacts within 1.17 times their covalent radii and 0.7 Å of both atoms' shortest: C–Hf 5.7 per nm² at 2.34–2.80 Å, Cr–Ge 4.6 per nm² at 2.42–2.79 Å, Cr–Hf 26.4 per nm² at 2.53–3.40 Å", "structure": {"cell_A": [[5.502, 0.0, 0.0], [0.0, 15.858, 0.0], [0.0, 0.0, 38.4]], "symbols": "Hf Hf Ge Ge Hf Hf Hf Hf Ge Ge Ge Ge Hf Hf Hf Hf Hf Hf Ge Ge Hf Hf Hf Hf Ge Ge Ge Ge Hf Hf Hf Hf Hf Hf Ge Ge Hf Hf Hf Hf Ge Ge Ge Ge Hf Hf Hf Hf Hf Hf Ge Ge Hf Hf Hf Hf Ge Ge Ge Ge Hf Hf Hf Hf C Cr Cr C Cr Cr C C Cr Cr C Cr Cr C Cr Cr C C Cr Cr C Cr Cr C Cr Cr C C Cr Cr C Cr Cr C Cr Cr C C Cr Cr C Cr Cr C Cr Cr C C Cr Cr C Cr Cr C Cr Cr C C Cr Cr C Cr Cr C Cr Cr C C Cr Cr C Cr Cr C Cr Cr C C Cr Cr C Cr Cr C Cr Cr C C Cr Cr C Cr Cr C Cr Cr C C Cr Cr C Cr Cr C Cr Cr C C Cr Cr C Cr Cr C Cr Cr C C Cr Cr", "substrate_atoms": 64, "positions_from_the_learned_potential_A": [[4.12, 6.08, 7.37], [1.38, 1.84, 7.38], [4.13, 0.93, 7.28], [1.37, 7.0, 7.28], [4.13, 2.99, 8.97], [1.38, 4.94, 8.97], [5.5, 0.0, 9.59], [2.75, 0.0, 9.59], [1.38, 2.42, 9.98], [4.13, 5.51, 9.98], [4.13, 1.55, 11.5], [1.38, 6.38, 11.5], [5.5, 3.96, 11.89], [2.75, 3.97, 11.89], [1.38, 1.0, 12.45], [4.13, 6.93, 12.45], [4.13, 2.0, 14.18], [1.38, 5.93, 14.18], [4.13, 4.84, 14.18], [1.38, 3.09, 14.18], [4.14, 6.95, 15.83], [1.41, 1.02, 15.91], [0.03, 3.94, 16.45], [2.77, 3.95, 16.46], [1.38, 6.37, 16.84], [4.16, 1.47, 16.84], [4.17, 5.57, 18.24], [1.43, 2.44, 18.42], [5.46, 7.91, 18.77], [2.7, 7.89, 18.77], [1.5, 4.99, 19.46], [4.16, 3.04, 19.12], [4.12, 14.01, 7.37], [1.38, 9.77, 7.38], [4.13, 8.86, 7.28], [1.37, 14.93, 7.28], [4.13, 10.91, 8.97], [1.38, 12.87, 8.97], [5.5, 7.93, 9.59], [2.75, 7.93, 9.59], [1.38, 10.35, 9.98], [4.13, 13.43, 9.98], [4.13, 9.47, 11.5], [1.38, 14.31, 11.5], [5.5, 11.89, 11.89], [2.75, 11.9, 11.89], [1.38, 8.93, 12.45], [4.13, 14.86, 12.45], [4.13, 9.93, 14.18], [1.38, 13.86, 14.18], [4.13, 12.77, 14.18], [1.38, 11.02, 14.18], [4.13, 14.77, 16.05], [1.34, 8.93, 15.9], [5.47, 11.89, 16.51], [2.73, 11.89, 16.49], [1.39, 14.4, 16.82], [4.08, 9.44, 16.8], [4.19, 13.43, 18.86], [1.27, 10.31, 18.46], [0.07, 0.06, 18.99], [2.81, 0.05, 18.97], [1.42, 12.99, 19.05], [3.97, 10.66, 19.28], [4.48, 3.81, 31.12], [3.11, 5.15, 30.98], [3.11, 2.59, 30.55], [4.48, 6.41, 30.3], [4.48, 4.19, 29.03], [3.11, 6.17, 28.74], [3.11, 2.84, 28.54], [4.48, 5.62, 27.36], [4.48, 2.32, 27.17], [3.11, 4.31, 26.77], [3.09, 2.18, 25.64], [4.47, 5.96, 25.33], [4.46, 3.3, 24.77], [3.09, 4.84, 24.47], [3.04, 1.66, 23.34], [4.47, 4.95, 22.95], [4.44, 2.96, 22.76], [2.95, 5.52, 21.63], [3.07, 3.57, 21.49], [4.35, 6.2, 20.64], [4.48, 14.38, 31.12], [3.11, 15.72, 30.98], [3.11, 13.16, 30.55], [4.48, 1.13, 30.3], [4.48, 14.76, 29.03], [3.11, 0.88, 28.74], [3.11, 13.42, 28.54], [4.48, 0.34, 27.36], [4.48, 12.9, 27.17], [3.11, 14.89, 26.77], [3.12, 12.82, 25.62], [4.47, 0.66, 25.31], [4.49, 13.94, 24.73], [3.09, 15.46, 24.33], [3.15, 12.28, 23.37], [4.45, 15.54, 22.81], [4.51, 13.59, 22.69], [3.04, 0.15, 21.33], [3.13, 14.06, 21.25], [4.41, 1.53, 21.22], [4.48, 9.09, 31.12], [3.11, 10.44, 30.98], [3.11, 7.88, 30.55], [4.48, 11.7, 30.3], [4.48, 9.48, 29.03], [3.11, 11.45, 28.74], [3.11, 8.13, 28.54], [4.48, 10.91, 27.36], [4.48, 7.61, 27.17], [3.11, 9.6, 26.77], [3.11, 7.48, 25.65], [4.51, 11.26, 25.35], [4.49, 8.58, 24.77], [3.13, 10.13, 24.52], [3.15, 6.93, 23.28], [4.49, 10.25, 23.0], [4.53, 8.29, 22.7], [3.23, 10.67, 21.5], [3.25, 8.75, 21.35], [4.58, 12.15, 21.26], [1.73, 3.81, 31.12], [0.35, 5.15, 30.98], [0.36, 2.59, 30.55], [1.73, 6.41, 30.3], [1.73, 4.19, 29.03], [0.35, 6.17, 28.74], [0.36, 2.84, 28.54], [1.73, 5.62, 27.36], [1.73, 2.32, 27.17], [0.36, 4.31, 26.77], [0.35, 2.18, 25.64], [1.73, 5.96, 25.32], [1.71, 3.31, 24.78], [0.33, 4.83, 24.48], [0.34, 1.65, 23.34], [1.66, 4.95, 22.95], [1.67, 2.97, 22.72], [0.36, 5.51, 21.55], [0.26, 3.53, 21.42], [1.65, 6.97, 21.19], [1.73, 14.38, 31.12], [0.35, 15.72, 30.98], [0.36, 13.16, 30.55], [1.73, 1.13, 30.3], [1.73, 14.76, 29.03], [0.35, 0.88, 28.74], [0.36, 13.42, 28.54], [1.73, 0.34, 27.36], [1.73, 12.9, 27.17], [0.36, 14.89, 26.77], [0.36, 12.82, 25.63], [1.72, 0.65, 25.31], [1.74, 13.93, 24.72], [0.34, 15.46, 24.33], [0.39, 12.25, 23.39], [1.71, 15.55, 22.79], [1.75, 13.56, 22.64], [0.32, 0.18, 21.33], [0.4, 14.11, 21.29], [1.69, 1.63, 21.0], [1.73, 9.09, 31.12], [0.35, 10.44, 30.98], [0.36, 7.88, 30.55], [1.73, 11.7, 30.3], [1.73, 9.48, 29.03], [0.35, 11.45, 28.74], [0.36, 8.13, 28.54], [1.73, 10.91, 27.36], [1.73, 7.61, 27.17], [0.36, 9.6, 26.77], [0.36, 7.48, 25.64], [1.75, 11.26, 25.35], [1.74, 8.57, 24.75], [0.39, 10.12, 24.5], [0.35, 6.96, 23.28], [1.84, 10.21, 22.97], [1.79, 8.29, 22.7], [0.39, 10.82, 21.78], [0.35, 8.87, 21.34], [1.83, 11.97, 21.3]], "relaxed_positions_A": [[4.12, 6.08, 7.37], [1.38, 1.84, 7.38], [4.13, 0.93, 7.28], [1.37, 7.0, 7.28], [4.13, 2.99, 8.97], [1.38, 4.94, 8.97], [5.5, 0.0, 9.59], [2.75, 0.0, 9.59], [1.38, 2.42, 9.98], [4.13, 5.51, 9.98], [4.13, 1.55, 11.5], [1.38, 6.38, 11.5], [5.5, 3.96, 11.89], [2.75, 3.97, 11.89], [1.38, 1.0, 12.45], [4.13, 6.93, 12.45], [4.13, 2.0, 14.18], [1.38, 5.93, 14.18], [4.13, 4.84, 14.18], [1.38, 3.09, 14.18], [4.12, 6.96, 15.82], [1.39, 1.02, 15.91], [0.02, 3.9, 16.44], [2.77, 3.94, 16.45], [1.34, 6.36, 16.86], [4.13, 1.46, 16.85], [4.17, 5.57, 18.19], [1.43, 2.44, 18.43], [5.44, 7.91, 18.84], [2.7, 7.89, 18.77], [1.48, 4.97, 19.47], [4.17, 3.08, 19.15], [4.12, 14.01, 7.37], [1.38, 9.77, 7.38], [4.13, 8.86, 7.28], [1.37, 14.93, 7.28], [4.13, 10.91, 8.97], [1.38, 12.87, 8.97], [5.5, 7.93, 9.59], [2.75, 7.93, 9.59], [1.38, 10.35, 9.98], [4.13, 13.43, 9.98], [4.13, 9.47, 11.5], [1.38, 14.31, 11.5], [5.5, 11.89, 11.89], [2.75, 11.9, 11.89], [1.38, 8.93, 12.45], [4.13, 14.86, 12.45], [4.13, 9.93, 14.18], [1.38, 13.86, 14.18], [4.13, 12.77, 14.18], [1.38, 11.02, 14.18], [4.14, 14.75, 16.09], [1.35, 8.9, 15.88], [5.48, 11.89, 16.51], [2.73, 11.88, 16.5], [1.41, 14.4, 16.83], [4.11, 9.43, 16.82], [4.16, 13.41, 18.86], [1.26, 10.3, 18.46], [0.07, 0.04, 19.02], [2.8, 0.03, 19.0], [1.39, 12.97, 19.07], [3.95, 10.67, 19.28], [4.48, 3.83, 31.16], [3.11, 5.17, 31.02], [3.11, 2.61, 30.59], [4.48, 6.43, 30.34], [4.48, 4.21, 29.07], [3.11, 6.19, 28.78], [3.11, 2.86, 28.58], [4.48, 5.64, 27.4], [4.48, 2.35, 27.2], [3.11, 4.34, 26.81], [3.1, 2.19, 25.67], [4.48, 5.96, 25.39], [4.47, 3.31, 24.82], [3.09, 4.85, 24.53], [3.06, 1.7, 23.39], [4.47, 4.98, 22.99], [4.43, 2.98, 22.79], [2.98, 5.62, 21.75], [3.07, 3.6, 21.5], [4.35, 5.92, 20.58], [4.48, 14.4, 31.16], [3.11, 15.74, 31.02], [3.11, 13.18, 30.59], [4.48, 1.15, 30.34], [4.48, 14.79, 29.07], [3.11, 0.9, 28.78], [3.11, 13.44, 28.58], [4.48, 0.36, 27.4], [4.48, 12.92, 27.2], [3.11, 14.91, 26.81], [3.11, 12.83, 25.66], [4.47, 0.65, 25.34], [4.49, 13.94, 24.76], [3.09, 15.47, 24.36], [3.14, 12.31, 23.4], [4.46, 15.56, 22.86], [4.5, 13.6, 22.71], [3.04, 0.14, 21.34], [3.11, 14.06, 21.25], [4.4, 1.53, 21.25], [4.48, 9.11, 31.16], [3.11, 10.46, 31.02], [3.11, 7.9, 30.59], [4.48, 11.72, 30.34], [4.48, 9.5, 29.07], [3.11, 11.47, 28.78], [3.11, 8.15, 28.58], [4.48, 10.93, 27.4], [4.48, 7.63, 27.2], [3.11, 9.62, 26.81], [3.11, 7.5, 25.69], [4.5, 11.28, 25.38], [4.5, 8.6, 24.83], [3.13, 10.13, 24.54], [3.15, 6.94, 23.38], [4.49, 10.26, 23.04], [4.51, 8.3, 22.8], [3.22, 10.63, 21.5], [3.3, 8.73, 21.35], [4.6, 12.11, 21.29], [1.73, 3.83, 31.16], [0.35, 5.17, 31.02], [0.36, 2.61, 30.59], [1.73, 6.43, 30.34], [1.73, 4.21, 29.07], [0.35, 6.19, 28.78], [0.36, 2.86, 28.58], [1.73, 5.64, 27.4], [1.73, 2.35, 27.2], [0.36, 4.34, 26.81], [0.34, 2.19, 25.68], [1.73, 5.97, 25.36], [1.71, 3.32, 24.82], [0.33, 4.84, 24.53], [0.33, 1.68, 23.37], [1.68, 4.97, 22.99], [1.68, 2.99, 22.76], [0.36, 5.56, 21.63], [0.26, 3.55, 21.43], [1.63, 7.01, 21.21], [1.73, 14.4, 31.16], [0.35, 15.74, 31.02], [0.36, 13.18, 30.59], [1.73, 1.15, 30.34], [1.73, 14.79, 29.07], [0.35, 0.9, 28.78], [0.36, 13.44, 28.58], [1.73, 0.36, 27.4], [1.73, 12.92, 27.2], [0.36, 14.91, 26.81], [0.36, 12.83, 25.66], [1.72, 0.66, 25.35], [1.74, 13.94, 24.76], [0.34, 15.47, 24.36], [0.39, 12.27, 23.42], [1.72, 15.57, 22.83], [1.74, 13.6, 22.69], [0.31, 0.18, 21.36], [0.38, 14.1, 21.3], [1.68, 1.63, 21.06], [1.73, 9.11, 31.16], [0.35, 10.46, 31.02], [0.36, 7.9, 30.59], [1.73, 11.72, 30.34], [1.73, 9.5, 29.07], [0.35, 11.47, 28.78], [0.36, 8.15, 28.58], [1.73, 10.93, 27.4], [1.73, 7.63, 27.2], [0.36, 9.62, 26.81], [0.36, 7.49, 25.7], [1.75, 11.28, 25.36], [1.74, 8.58, 24.81], [0.38, 10.13, 24.53], [0.35, 6.98, 23.37], [1.83, 10.2, 22.99], [1.79, 8.29, 22.74], [0.41, 10.85, 21.82], [0.3, 8.84, 21.41], [1.86, 12.01, 21.36]], "largest_force_eV_per_A": 0.066}, "run_times": ["structure search with the learned potential PET-MAD and D3 (184 atoms): 369 s on 16 vCPUs (AMD EPYC).", "r²SCAN+rVV10 relaxation of a slab in our DFT code, 7 runs (64 to 184 atoms): 98 to 1,752 s each on 16 vCPUs (AMD EPYC, Intel Xeon).", "r²SCAN+rVV10 single point of a slab in our DFT code, 7 runs (64 to 184 atoms): 44 to 557 s each on 16 vCPUs (AMD EPYC, Intel Xeon)."]}